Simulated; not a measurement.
{"formula": "La4GaSeS2", "space_group": "P2/m", "property": "plasma frequency and Fermi velocity", "method": {"name": "r²SCAN+rVV10", "program": "The DFT code and BoltzTraP2 26.3.1", "known_error": "In our tests on 28 metals, its plasma frequencies missed the measured ones by 13% in the median and were mostly too high, most of all in the magnets Fe and FeSn, at 1.7 and 2.6 times the measured."}, "notes": ["BoltzTraP2 interpolated the bands from 1921 irreducible k-points. The sums over the Fermi surface are at 300 K, without spin–orbit coupling. The plasma frequency is Drude's, unscreened. All electrons are taken to have one mean free path λ, which isn't calculated. Correlations that make electrons heavier are left out."], "structure": {"cell": {"a": 7.41, "b": 4.194, "c": 7.467, "beta": 108.82}, "sites": [["La", "2m", 0.258, 0, 0.7569], ["La", "2n", 0.2591, 0.5, 0.2537], ["Ga", "1a", 0, 0, 0], ["Se", "1f", 0, 0.5, 0.5], ["S", "1e", 0.5, 0.5, 0], ["S", "1g", 0.5, 0, 0.5]], "relaxed_in": "r²SCAN+rVV10", "starting_structure": "a calculated one from the Alexandria database"}, "values": {"plasma_frequency_eV": 2.8, "rms_fermi_velocity_1e5_m_per_s": 4.03, "resistivity_times_mean_free_path_1e-16_ohm_m2": 27.2, "lowest_plasma_frequency_eV": 2.48, "highest_plasma_frequency_eV": 3.17, "resistivity_times_mean_free_path_along_best_axis_1e-16_ohm_m2": 22.2, "resistivity_times_mean_free_path_along_worst_axis_1e-16_ohm_m2": 30.6}, "ground_state": {"method": "r²SCAN+rVV10", "program": "dft", "energy_above_hull_meV_per_atom": 47, "magnetic_order": "none"}, "notes_on_the_results": {"notes": ["The plasma frequency is 3.17 eV along [10−1], 2.71 along [101] and 2.48 along b, with a root mean square of 2.80. On their own k-mesh, these sums have 0.51 states per eV and atom at the Fermi level.", "The resistivity times λ is 22.2 × 10⁻¹⁶ Ω m² along [10−1], 30.5 along b and 30.6 along [101], with a harmonic mean of 27.2."]}, "run_times": {"this_property": ["r²SCAN+rVV10 single point with band energies, 7 runs (8 atoms, 224 k-points): from 11 s (bands at 100 k-points) to 50 s (bands at 1,921 k-points) on 16 vCPUs (AMD EPYC), summing to 2.6 min.", "BoltzTraP2, band interpolation and Boltzmann transport, 4 runs (8 atoms): from 3 s (4 bands, 100 irreducible k-points) to 21 s (5 bands, 1,921 irreducible k-points) on 4 vCPUs (AMD EPYC), summing to 32 s.", "Together these used 43 vCPU-minutes."]}}